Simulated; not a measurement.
{"formula": "K2AuSbCl6", "space_group": "P1", "property": "band gap", "method": {"name": "HSE06, without phonons or spin–orbit coupling, but for the values that name the coupling", "program": "dft", "known_error": "In our tests on 31 oxides and halides of Zn, Cd, Ga, In, Ge, Sn or Sb, HSE06's gap was nearly always narrower than the measured one, by 0.55 eV on average."}, "notes": ["HSE06's band edges were sought on its k-mesh, at points where the ground state's bands lie at or near their edges, and where its own levels pointed to a narrower gap. So a place that symmetry doesn't fix is usually taken from those bands, and is only rough.", "The change that spin–orbit coupling makes to the gap is from HSE06 made self-consistent with it.", "Coordinates of k are in the reciprocal axes of the conventional cell."], "caution": "The crystal's structure or ground state is in some doubt; see the notes after the results.", "values": {"band_gap_eV": 3.79, "gap_type": "indirect", "valence_top_at": "near k = (−0.19, 0.24, 0.69)", "conduction_bottom_at": "zone-boundary point k = (0, 0.5, 0.5)", "least_direct_gap_eV": 3.95, "least_direct_gap_at": "zone-boundary point k = (0, 0, 0.5)", "band_gap_with_spin_orbit_eV": 3.64, "least_direct_gap_with_spin_orbit_eV": 3.85}, "structure": {"cell": {"a": 7.587, "b": 7.429, "c": 7.281, "alpha": 60.48, "beta": 89.85, "gamma": 61.12}, "sites": [["K", "1a", 0, 0, 0], ["K", "1a", 0.4462, 0.0528, 0.4204], ["Au", "1a", 0.2268, 0.6096, 0.8105], ["Sb", "1a", 0.6787, 0.6014, 0.1246], ["Cl", "1a", 0.0084, 0.1373, 0.3402], ["Cl", "1a", 0.3638, 0.0719, 0.8798], ["Cl", "1a", 0.452, 0.5031, 0.35], ["Cl", "1a", 0.5668, 0.4912, 0.8167], ["Cl", "1a", 0.8366, 0.671, 0.3609], ["Cl", "1a", 0.8801, 0.7702, 0.7963]], "relaxed_in": "r²SCAN+rVV10", "starting_structure": "a calculated one from the Alexandria database"}, "ground_state": {"method": "r²SCAN+rVV10", "program": "dft", "energy_above_hull_meV_per_atom": 76, "band_gap_eV": 3.15, "band_gap_with_spin_orbit_eV": 3.0, "magnetic_order": "none"}, "notes_on_the_results": {"notes": ["The remaining notes are on the crystal's structure and ground state.", "The crystal's relaxation moved far from the starting structure."]}, "run_times": {"this_property": ["HSE06 single point with band energies, 2 runs (10 atoms, 3×3×3 k-mesh): 8 s (bands at 5 k-points) and 12 s (bands at 9 k-points) on 16 vCPUs (AMD EPYC).", "HSE06+SOC single point with band energies (10 atoms, 3×3×3 k-mesh, bands at 5 k-points): 4.7 min on 16 vCPUs (Intel Xeon).", "Together these used 81 vCPU-minutes."]}}